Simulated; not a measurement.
{"step": "SiF2N(CH3)2* → N(CH3)2* + SiF2*", "face": "ZrSi₂(021)", "about": "Part of a network of reactions for the thermal atomic layer deposition of ZrSi2 on itself. The slab was cut from the crystal at rev-vdW-DF2's lattice (a = 3.698, b = 14.789, c = 3.674 Å), and is 8.9 Å thick, with its lowest 56% of atoms held and Si outermost. In rev-vdW-DF2 it had the lowest surface energy, by only 2.8%, of 36 endings of 9 low-index faces that aren't polar, each in its smallest cell, at chemical potentials midway between those of the film's equilibria with its two neighbouring solids. In rev-vdW-DF2's tests of this slab with Cl, CO and an adatom, a finer k-mesh than the energies' moved an energy of adsorption by up to 0.02 eV (1.3%), a wider cell (where the site was the same) by 0.03 eV (2.3%), and more held layers by 0.10 eV (7.1%), where the percentages are of those energies' mean size. By rev-vdW-DF2's static energies this ending would take up more Si even at the film's Si-poor limit, so a lone fragment here binds to a face that would probably be partly covered.", "method": "Plane-wave PAW DFT in our DFT code. rev-vdW-DF2 made the structures and vibrations, from starts that learned potentials proposed, and r²SCAN+rVV10, optB88-vdW and RPBE are single points on those structures. optB88-vdW is close kin to rev-vdW-DF2, so their agreement shows little, and RPBE has no dispersion, so it binds large fragments too weakly. A star marks what is adsorbed. Each fragment is alone in its cell on a clean face, where a film that grows is crowded and rough. Energies are electronic, with no zero-point energy unless they say so. The slab is Zr18Si36, with its lowest 30 atoms held, in a cell of 0.92 nm² by 25 Å, with a dipole correction. Its k-mesh is 2×2 shifted for structures and 3×3 for energies, which are extrapolated from a Gaussian smearing of 0.2 eV. Each energy had a search for lower electronic states. rev-vdW-DF2's also tested for a magnet, and the other methods have spin only where it found one. Wavenumbers are with the slab held still, so by the reduced mass the stretch of a bond to one of its atoms is too low, by up to about half where that atom is much the lighter. Reactants and products are each at their lowest found, and apart, from runs that aren't among those timed here. Atoms count as bonded within 1.22 times the sum of their covalent radii plus 0.1 Å, and hollows of different stacking aren't told apart.", "search": "The learned potential PET-MAD began 18 scans and 40 guesses with the bonds half made, and refined the lowest, which it also tried at 24 other places. Another learned potential climbed from 32 copies of the lowest tops. DFT tried 4 of the lowest paths, and a lower one may exist. Moves between sites and conformers are taken to be faster than the step. One calculator jumped between all these structures, which is the likely cause of any warning on its trajectory's energy.", "known_errors": ["Against 15 barriers of small molecules on Ru, Rh, Ir and NiAl, derived from measurements (three are those of functionals that match molecular beams, one of them RPBE), the mean absolute error was 0.41 eV (46% of the mean size) in rev-vdW-DF2, 0.50 (55%) in r²SCAN+rVV10, 0.35 (39%) in optB88-vdW and 0.16 (18%) in RPBE. On average rev-vdW-DF2 put the 7 from the gas 0.56 eV (77%) too low, the 5 splittings on the surface 0.29 eV (31%) too low and the 3 recombinations 0.28 eV (22%) too high. In rev-vdW-DF2, 29 differences between them of over 0.2 eV (0.87 on average) were 58% off, and 86% had the right sign. So rev-vdW-DF2 missed our pass mark (0.2 eV and 25%, with differences under 50% off and 85% right in sign). RPBE met it. Trends between faces are barely tested. No measured case had a halogen, a precursor or a large ligand, or was on Mo or a silicide.", "A random 162 steps were searched again on PET-MAD alone, about three times as hard and from another seed. In rev-vdW-DF2 its top was over 0.1 eV lower (about 14% of a typical barrier) in 24, and that much higher in 11. Only 10 of the lower ones were converged saddles that lead to the products, and those were at most 0.5 eV lower.", "As a test of the program alone, VASP made r²SCAN+rVV10 single points on the same structures for 1099 steps of smaller fragments without spin. Its barriers differed from our DFT code's by a mean 0.004 eV (0.6% of their mean size), and by at most 0.03."], "outcome": "The top is a saddle that was converged on DFT's forces, with a negative curvature along its mode. DFT relaxations from its two sides gave the structures before and after it. Those could stop at 0.05 eV/Å, so either may be a shelf and no true minimum.", "top_above_the_reactants_eV": {"rev-vdW-DF2": 0.67, "r²SCAN+rVV10": 0.86, "optB88-vdW": 0.74, "RPBE": 0.86, "range": "0.19 eV, 24% of their mean size (0.19 eV without RPBE)"}, "reaction_energy_eV": {"rev-vdW-DF2": -0.44, "r²SCAN+rVV10": -0.43, "optB88-vdW": -0.32, "RPBE": -0.26, "range": "0.18 eV, 50% of their mean size (0.12 eV without RPBE)", "signs": "agree"}, "rates": {"about": "By transition-state theory, at kT/h over the highest in free energy of the top and the two sides, with no tunnelling, diffusion or count of equivalent paths. Where two fragments meet, a constant is per site, and is to be multiplied by both coverages. The adsorbate's atoms vibrate harmonically on a rigid slab, with imaginary modes and those under 50 cm⁻¹ raised to that, which understates the entropy of what is loosely bound.", "°C": [200, 300, 400], "forward": {"rev-vdW-DF2_zero_point_change_to_the_top_eV": -0.05, "rev-vdW-DF2_prefactor_over_the_top_at_300_°C_per_s": "1.9e+12", "log10_rate_constant_per_s": {"rev-vdW-DF2": [5.7, 6.8, 7.7], "r²SCAN+rVV10": [3.7, 5.2, 6.3], "optB88-vdW": [4.9, 6.2, 7.2], "RPBE": [3.7, 5.2, 6.3], "range": [2.0, 1.6, 1.4], "range_without_RPBE": [2.0, 1.6, 1.4]}}, "backward": {"rev-vdW-DF2_zero_point_change_to_the_top_eV": -0.04, "rev-vdW-DF2_prefactor_over_the_top_at_300_°C_per_s": "2.0e+13", "log10_rate_constant_per_s": {"rev-vdW-DF2": [1.8, 3.9, 5.3], "r²SCAN+rVV10": [0.0, 2.3, 4.0], "optB88-vdW": [2.5, 4.4, 5.7], "RPBE": [1.8, 3.8, 5.3], "range": [2.5, 2.1, 1.7], "range_without_RPBE": [2.5, 2.1, 1.7]}}}, "in_rev-vdW-DF2": {"apart": {"SiF2N(CH3)2*": "Si to 1 Si and 1 Zr; F to 1 Zr", "N(CH3)2*": "N to 1 Si and 1 Zr", "SiF2*": "Si to 2 Si and 1 Zr"}, "along_the_path": {"before": {"eV_against_the_top_on_the_structures_mesh": -0.55, "parting_N5–Si10_Å": 1.94, "bonded": "N to 1 Si; Si to 1 Si and 1 Zr"}, "top": {"eV_against_the_top_on_the_structures_mesh": 0.0, "parting_N5–Si10_Å": 2.88, "bonded": "N to 1 Si; Si to 1 Si and 1 Zr"}, "after": {"eV_against_the_top_on_the_structures_mesh": -0.29, "parting_N5–Si10_Å": 4.18, "bonded": "N to 1 Si; Si to 2 Si and 2 Zr"}}, "at_the_top": {"bonds_to_the_slab_Å": {"N5–Si(s)": [1.79], "Si10–Zr(s)": [2.64], "Si10–Si(s)": [2.69]}, "own_bonds_Å": {"C1–N5": 1.46, "N5–C6": 1.46, "Si10–F11": 1.63, "Si10–F12": 1.62}, "bader_charge_e": -0.91, "bader_charges_e": {"C1": 0.32, "N5": -1.39, "C6": 0.3, "Si10": 1.52, "F11": -0.86, "F12": -0.86}, "work_function_eV": {"clean": 4.95, "with_it": 4.73}, "d_band_centre_of_the_bonded_atoms_when_clean_eV": 1.29, "largest_move_of_a_slab_atom_Å": 0.15, "wavenumbers_cm-1": "116i 66 69 77 91 114 146 159 181 210 246 252 283 295 372 513 786 803 919 1028 1068 1112 1134 1217 1384 1406 1408 1424 1435 1454 2851 2875 2932 2938 2968 2972", "structure_Å": "C1 0.00 0.00 2.14; H2 0.36 0.22 3.16; H3 0.67 -0.76 1.70; H4 -1.02 -0.43 2.20; N5 0.03 1.23 1.34; C6 -0.74 2.30 1.97; H7 -1.81 2.05 2.07; H8 -0.63 3.23 1.39; H9 -0.35 2.50 2.99; Si10 2.83 1.92 1.32; F11 3.04 0.77 2.46; F12 2.62 3.17 2.33; Si(s) 0.10 1.09 -0.44; Zr(s) 2.75 1.57 -1.29; Si(s) 5.21 2.15 0.09"}}, "run_times": ["a search for a fragment's poses with the learned potential PET-MAD (66 atoms): 411 s on 16 vCPUs (AMD EPYC).", "a search for a step's saddles with the learned potential PET-MAD (66 atoms): 449 s on 16 vCPUs (Intel Xeon).", "rev-vdW-DF2 search for a saddle and its ends in our DFT code, with the learned potential PET-MAD choosing the steps, 2 runs (66 atoms): 375 to 487 s each on 16 vCPUs (AMD EPYC, Intel Xeon).", "rev-vdW-DF2 relaxation of a slab in our DFT code (54 atoms): 18 s on 16 vCPUs (AMD EPYC).", "rev-vdW-DF2 single point on a slab in our DFT code, with a search for lower electronic states, 3 runs (54 to 66 atoms): 11 to 393 s each on 16 vCPUs (AMD EPYC, Intel Xeon).", "r²SCAN+rVV10 single point on a slab in our DFT code, with a search for lower electronic states, 2 runs (54 to 66 atoms): 77 to 105 s each on 16 vCPUs (AMD EPYC, Intel Xeon).", "optB88-vdW single point on a slab in our DFT code, with a search for lower electronic states, 2 runs (54 to 66 atoms): 27 to 50 s each on 16 vCPUs (AMD EPYC, Intel Xeon).", "RPBE single point on a slab in our DFT code, with a search for lower electronic states, 2 runs (54 to 66 atoms): 16 to 21 s each on 16 vCPUs (AMD EPYC).", "searches for saddles and their ends with a learned potential, and not DFT (66 atoms): 11 s on one shared H100.", "rev-vdW-DF2 force constants of an adsorbate by finite differences in our DFT code, 2 runs (66 atoms): 555 to 883 s each on 16 vCPUs (Intel Xeon)."]}